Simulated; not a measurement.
{"formula": "Zr3Br2Cl4", "space_group": "P3m1", "property": "spin–orbit splittings at the band edges", "method": {"name": "r²SCAN with spin–orbit coupling", "program": "dft", "known_error": "In our tests on 11 semiconductors with no atom heavier than tellurium, r²SCAN's split-off energies were typically 5% under the measured ones (in Carrier and Wei, arXiv:cond-mat/0403409), while its gaps are usually too narrow, and its spin splittings have had only one test against measurement (Sakano et al., arXiv:1205.3005)."}, "notes": ["The bands, and so the gap, were made self-consistent with spin–orbit coupling, with no atom moved.", "Coordinates of k are in the reciprocal axes of the conventional cell."], "caution": "The crystal's structure or ground state is in some doubt; see the notes after the results.", "values": {"r²SCAN_gap_without_the_coupling_eV": 0.69, "r²SCAN_gap_with_the_coupling_eV": 0.66, "valence_top_at": "H", "conduction_bottom_at": "near k = (0.12, 0.13, 0)", "valence_spin_splitting_meV": 61, "conduction_spin_splitting_meV": 0}, "structure": {"cell": {"a": 3.438, "c": 20.348}, "sites": [["Zr", "1a", 0, 0, 0], ["Zr", "1a", 0, 0, 0.3539], ["Zr", "1b", "1/3", "2/3", 0.67], ["Br", "1b", "1/3", "2/3", 0.0919], ["Br", "1b", "1/3", "2/3", 0.9081], ["Cl", "1a", 0, 0, 0.5868], ["Cl", "1a", 0, 0, 0.7532], ["Cl", "1b", "1/3", "2/3", 0.2707], ["Cl", "1b", "1/3", "2/3", 0.4372]], "relaxed_in": "r²SCAN+rVV10", "starting_structure": "a calculated one from the Alexandria database"}, "ground_state": {"method": "r²SCAN+rVV10", "program": "dft", "energy_above_hull_meV_per_atom": 16, "magnetic_order": "none"}, "notes_on_the_results": {"notes": ["Without the coupling, neither edge is a threefold level that lies clear of the other bands, so no split-off energy is given.", "Spins at the valence edge: the band's two branches lie 61 meV apart, with their spins along [0 0 1]. The edge is a valley away from the k-points at which time reversal makes them meet, so it has no linear coefficient.", "Spins at the conduction edge: the band's two branches lie within 1 meV of each other. The edge is a valley away from the k-points at which time reversal makes them meet, so it has no linear coefficient.", "The remaining notes are on the crystal's structure and ground state.", "The crystal's relaxation moved far from the starting structure.", "At its size, the gap in r²SCAN+rVV10 is typically 20 to 40% too narrow, by our tests, and can be under half the real one."]}, "run_times": {"this_property": ["r²SCAN single point, 2 runs (9 atoms): 5 s (98 k-points) and 7 s (225 k-points) on 4 vCPUs (AMD EPYC).", "r²SCAN single point with band energies, 3 runs (9 atoms, 144 k-points): from 7 s (bands at 12 k-points) to 20 s (bands at 102 k-points) on 4 vCPUs (AMD EPYC), summing to 36 s.", "r²SCAN+SOC single point with band energies (9 atoms, 144 k-points, with a search for the band edges over many further k-points): 36 s on 16 vCPUs (Intel Xeon).", "Together these used 13 vCPU-minutes."]}}